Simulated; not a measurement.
{"formula": "NiI2", "space_group": "R-3m", "property": "a calculation that gave no result", "of": "relaxed structure and ground state", "method": {"name": "AM05", "program": "VASP 6.6.1", "in_general": "The crystal is relaxed with density functional theory in VASP, a plane-wave PAW code, using AM05, a GGA functional, with spin. DFT starts from a learned potential's guess (PET-MAD or PET-OMat) where that lies near the starting structure, and from the starting structure too where the guess goes far. A few collinear magnetic orders are tried wherever a moment survives, and the relaxation keeps the starting symmetry unless such an order lowers it. All this is at 0 K, for perfectly ordered crystals, without zero-point energy, spin–orbit coupling, a Hubbard U or long-range dispersion forces. VASP gives the energies, forces and stresses, and our own optimiser moves the atoms and the cell, with the stress corrected for the finite cutoff."}, "notes": ["Its times may leave out other runs that it had begun."], "structure": {"relaxed_in": null, "starting_structure": "a calculated one from the Materials Project", "before_relaxation": {"space_group": "R-3m", "cell": {"a": 3.955, "c": 21.024}, "sites": [["Ni", "3a", 0, 0, 0], ["I", "6c", 0, 0, 0.2605]]}}, "notes_on_the_results": {"notes": ["The electrons did not reach self-consistency."]}, "run_times": {"this_calculation": ["VASP, AM05 single point (3 atoms, 64 k-points, spin-polarised, light settings): 17 s on 16 vCPUs (AMD EPYC).", "The learned potential PET-OMat, finite-difference Hessian to precondition DFT's relaxation, 2 runs (3 atoms): 10 to 12 s each on 4 vCPUs (AMD EPYC).", "VASP, AM05 relaxation (3 atoms, 242 k-points, spin-polarised, 15 steps): 2.3 h on 16 vCPUs (AMD EPYC).", "VASP, AM05 relaxation, with its SCF unconverged, 2 runs (3 atoms, 100 k-points, spin-polarised): 39 to 85 min each on 16 vCPUs (AMD EPYC).", "VASP, check of an input that wasn't run, unfinished: 1 s on 16 vCPUs (AMD EPYC).", "Together these used 71 vCPU-hours."]}}